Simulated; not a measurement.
{"formula": "SrAg2Br4", "space_group": "C2/m", "property": "spin–orbit splittings at the band edges", "method": {"name": "r²SCAN with spin–orbit coupling", "program": "dft", "known_error": "In our tests on 11 semiconductors with no atom heavier than tellurium, r²SCAN's split-off energies were typically 5% under the measured ones (in Carrier and Wei, arXiv:cond-mat/0403409), while its gaps are usually too narrow, and its spin splittings have had only one test against measurement (Sakano et al., arXiv:1205.3005)."}, "notes": ["The bands, and so the gap, were made self-consistent with spin–orbit coupling, with no atom moved.", "The crystal has an inversion, which with time reversal keeps every level twofold, so no band's spins are split.", "The remaining notes are on the crystal's structure and ground state.", "r²SCAN+rVV10 puts Cu's and Ag's filled d levels too high, so such a compound's gap is typically 1 to 2 eV too narrow, and can close."], "caution": "The crystal's structure or ground state is in some doubt; see the notes after the results.", "structure": {"cell": {"a": 12.28, "b": 4.588, "c": 7.849, "beta": 102.06}, "sites": [["Ag", "4i", 0.3781, 0, 0.4485], ["Sr", "2a", 0, 0, 0], ["Br", "4i", 0.1268, 0, 0.3795], ["Br", "4i", 0.3685, 0, 0.1096]], "relaxed_in": "r²SCAN+rVV10", "starting_structure": "a calculated one from the Alexandria database"}, "values": {"r²SCAN_gap_without_the_coupling_eV": 2.66, "r²SCAN_gap_with_the_coupling_eV": 2.62, "valence_top_at": "Γ", "conduction_bottom_at": "Γ", "valence_spin_splitting_meV": 0, "valence_spin_splitting_coefficient_α_eV_Å": 0, "conduction_spin_splitting_meV": 0, "conduction_spin_splitting_coefficient_α_eV_Å": 0}, "ground_state": {"method": "r²SCAN+rVV10", "program": "dft", "energy_above_hull_meV_per_atom": 64, "magnetic_order": "none"}, "notes_on_the_results": {"notes": ["Without the coupling, neither edge is a threefold level that lies clear of the other bands, so no split-off energy is given.", "The remaining notes are on the crystal's structure and ground state.", "The crystal's relaxation moved far from the starting structure.", "Another structure of this formula, one from Alexandria in space group C2/m too but with its atoms arranged differently, lies 5 meV per atom below the crystal."]}, "run_times": {"this_property": ["r²SCAN single point, 2 runs (7 atoms): 8 s (50 k-points) and 16 s (192 k-points) on 4 vCPUs (Intel Xeon).", "r²SCAN single point with band energies, 2 runs (7 atoms, 50 k-points): 5 s (bands at 24 k-points) and 9 s (bands at 106 k-points) on 4 vCPUs (AMD EPYC).", "r²SCAN+SOC single point with band energies (7 atoms, 50 k-points, with a search for the band edges over many further k-points): 15 s on 16 vCPUs (Intel Xeon).", "Together these used 6.5 vCPU-minutes."]}}